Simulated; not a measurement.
{"material": "amorphous SiO₂/largely crystalline HfO₂ with an oxide layer of 75% Ba and 25% W", "family": "dipole layers between amorphous silica and largely crystalline hafnia", "design": {"dopant": "W", "codopant": "Ba", "share": 75}, "added_cations_1e14_per_cm2": {"Ba": 5.44, "W": 1.81}, "method": "Learned potentials made this structure. NEP89 quenched the two films, and PET-MAD relaxed them, and then, with every mass set to 25 u, melted the middle of the stack at 5000 K, held it at 3200 K for 4.5 ps, cooled it to 1400 K in 9 ps and then to 100 K, and relaxed it. r²SCAN at 500 eV (PAW, Γ point, dipole correction) then relaxed it for up to 12 steps, towards 0.12 eV/Å. Atoms tagged 0 stayed where the potentials put them, and those tagged 2 moved as one body. The undoped stacks' and crystalline oxides' values were calculated beforehand in the DFT code, with the same PAW files. A threshold shift is the vacuum step of a blank, which is the same stack with a layer of HfO₂, less this stack's.", "check_against_measurements": "This method missed its check: for six elements, differences between mean shifts were 0.32 V off, where 0.25 was allowed and predicting no change gives 0.44. That supports a large change's direction, and not its size. The other quantities are unchecked. No measured shift was compared for Ba. No measured shift was compared for W.", "limits": "There is no silicon channel, gate metal or fixed charge, and the layer was put at the interface by hand. The potentials have no explicit long-range electrostatics. PET-MAD's energies favour large dipoles more than r²SCAN's do, so it probably exaggerates differences between layers. The slab's free faces can set its gap. The melt's height is fixed by an assumed volume for each oxide, which the added thickness mostly repeats.", "note": "This is one small glass. Its step scatters from glass to glass by 0.6 to 1.2 V, depending on the layer, so only the mean of many is a prediction. A state's shares are as the DFT code divides it among the atoms, and another division would give other shares.", "zero_of_the_shifts": "The blank only adds HfO₂ to HfO₂, which should shift nothing, yet its vacuum step lies 0.26 ± 0.05 V from that of the stack with no layer, for an unknown cause. So the zero of these shifts is unsure by about that much, and those from the blank were mostly more negative than the measured ones.", "threshold_shift_of_all_cells_V": {"mean": -1.109, "standard_error": 0.077, "cells": 126, "mean_from_the_stack_with_no_layer": -0.844}, "r2SCAN": {"vacuum_step_hafnia_less_silica_eV": -1.049, "slab_gap_eV": 2.746, "highest_filled_state_shares": {"Si": 0.04, "O": 0.95, "Hf": 0.0, "W": 0.0, "Ba": 0.01}, "lowest_empty_state_shares": {"Si": 0.01, "O": 0.41, "Hf": 0.02, "W": 0.55, "Ba": 0.01}, "threshold_shift_V": -1.256, "largest_force_left_eV_per_angstrom": 0.116, "dopants": {"Ba": {"effective_coordination_number": 5.25, "oxygen_bond_angstrom": 2.647, "share_of_its_oxygens_on_Si": 0.39, "share_of_its_oxygens_on_Hf": 0.43}, "W": {"effective_coordination_number": 4.12, "oxygen_bond_angstrom": 1.805, "share_of_its_oxygens_on_Si": 0.22, "share_of_its_oxygens_on_Hf": 0.33}}, "Si_O_Si_bridges": 44, "oxygens_on_one_Si": 8, "O_O_bonds": 0}, "structure_from_the_learned_potentials": {"cell_angstrom": [10.5, 10.5, 30.0], "elements": "Si O Si Si Si O O Si O O Si O O O O O Si O Si O O O O Si O Si Si O O O O Si O O O Si Si Si O O O Si Si Si Si O Si O O O O O O Si O O Si O O O O O O O O O Si O O Si O O Hf Hf O O O O Hf O Hf O O O O O O O Hf O O O O Hf Hf O O O Hf Hf O O Hf Hf O O O Hf O O O O O O O Hf Hf O Hf O O O O O O O O Hf O Hf O Hf Hf O O Hf O Hf O Hf O Hf Hf O O W O Ba Ba O O O Ba O O O O Ba O Ba O W O Ba", "tags": "00010100000110000111010101100011010000111011011010101100001101001110101121222121112211121121222212212221221122112221221111221112121121122122111111111111111111111111", "positions_angstrom": [[4.517, 4.554, 6.218], [3.075, 4.313, 6.912], [4.161, 9.939, 6.236], [7.33, 9.392, 12.424], [8.043, 7.101, 6.301], [4.213, 0.383, 10.297], [4.951, 3.144, 5.562], [3.866, 0.668, 8.716], [1.1, 3.578, 8.578], [8.564, 9.489, 8.667], [5.426, 1.963, 6.579], [6.813, 0.851, 9.645], [10.246, 3.673, 13.246], [9.339, 2.092, 8.307], [1.422, 2.11, 6.471], [8.844, 5.83, 5.705], [1.598, 0.598, 7.052], [5.837, 10.052, 12.422], [3.515, 3.367, 13.662], [7.634, 9.07, 10.885], [9.036, 8.365, 6.363], [2.03, 7.303, 13.109], [6.899, 2.22, 7.144], [7.562, 6.339, 12.84], [2.257, 0.732, 8.53], [5.037, 6.673, 10.993], [7.989, 10.343, 9.893], [7.51, 6.721, 7.799], [4.508, 1.939, 7.933], [8.569, 0.456, 6.41], [3.279, 9.566, 12.41], [9.858, 0.102, 11.982], [5.689, 4.797, 7.325], [3.596, 6.028, 11.315], [2.621, 10.382, 6.016], [6.006, 6.187, 8.098], [9.541, 4.578, 6.42], [8.461, 1.982, 6.925], [4.896, 8.26, 10.769], [5.625, 5.957, 9.637], [9.248, 0.628, 10.589], [9.264, 9.726, 7.2], [2.398, 5.898, 12.429], [3.025, 8.53, 13.676], [1.624, 3.633, 7.025], [2.159, 2.496, 13.998], [0.54, 2.277, 13.749], [5.227, 0.574, 5.764], [7.615, 7.945, 13.225], [0.638, 4.596, 6.161], [2.938, 4.9, 13.592], [5.017, 7.252, 7.377], [0.309, 1.307, 12.487], [4.547, 9.72, 11.449], [9.304, 4.631, 8.054], [4.519, 5.859, 5.227], [5.155, 7.275, 5.75], [0.322, 10.137, 7.244], [8.415, 10.476, 13.011], [4.37, 2.928, 12.426], [6.736, 7.377, 5.366], [6.177, 6.126, 12.038], [4.384, 8.617, 5.329], [4.37, 9.854, 7.875], [8.864, 5.674, 12.105], [9.754, 3.745, 10.525], [10.116, 4.604, 11.9], [8.979, 3.137, 5.903], [4.348, 7.84, 14.222], [10.008, 3.449, 8.939], [1.051, 5.325, 11.698], [10.141, 6.285, 15.057], [3.623, 2.958, 23.252], [1.729, 6.689, 20.607], [8.866, 1.547, 22.767], [3.625, 1.585, 24.727], [1.876, 4.075, 22.95], [0.136, 0.283, 20.506], [0.124, 2.961, 23.248], [7.145, 2.809, 21.054], [5.539, 1.514, 20.527], [1.708, 8.082, 19.123], [5.372, 1.547, 22.766], [3.621, 6.845, 24.698], [8.056, 6.624, 16.789], [0.046, 7.986, 21.082], [7.148, 0.243, 21.05], [1.878, 9.332, 22.938], [5.264, 6.421, 20.612], [3.71, 2.396, 20.976], [7.124, 4.406, 24.771], [1.442, 5.439, 18.851], [3.62, 4.403, 24.773], [0.127, 8.215, 23.219], [5.372, 5.553, 24.336], [8.872, 4.072, 22.956], [8.755, 8.021, 19.158], [3.63, 9.641, 24.757], [8.877, 0.291, 24.344], [10.41, 9.25, 19.159], [5.372, 4.073, 22.961], [0.126, 4.406, 24.765], [7.126, 8.212, 23.223], [3.28, 4.378, 18.762], [0.123, 6.845, 24.69], [5.369, 6.8, 22.744], [5.542, 7.77, 19.115], [8.835, 6.62, 20.644], [5.381, 9.33, 22.941], [1.876, 6.805, 22.74], [5.262, 10.323, 19.455], [3.842, 2.636, 17.644], [7.121, 1.587, 24.728], [0.128, 9.643, 24.757], [0.126, 1.586, 24.718], [8.871, 1.338, 20.613], [3.628, 8.213, 23.22], [7.121, 6.846, 24.699], [7.178, 4.051, 19.334], [3.617, 7.951, 21.031], [7.47, 5.496, 14.26], [1.66, 2.904, 19.066], [8.868, 6.802, 22.741], [7.13, 9.642, 24.762], [7.093, 5.478, 20.852], [3.394, 5.456, 20.576], [2.554, 0.19, 19.364], [1.875, 5.553, 24.329], [3.58, 5.379, 17.158], [7.121, 2.959, 23.254], [0.077, 2.744, 21.128], [7.047, 9.241, 19.664], [8.873, 5.553, 24.331], [0.194, 9.693, 17.289], [7.141, 7.971, 21.171], [5.379, 0.291, 24.345], [1.88, 1.549, 22.765], [0.004, 4.091, 19.522], [8.876, 9.33, 22.939], [1.879, 0.291, 24.343], [6.124, 2.341, 18.748], [1.838, 1.559, 20.565], [3.666, 9.03, 19.161], [5.322, 4.87, 19.187], [8.951, 2.708, 19.098], [8.73, 5.452, 15.696], [0.018, 1.582, 15.085], [5.946, 2.904, 10.586], [10.127, 8.892, 14.52], [8.86, 5.239, 19.078], [8.564, 0.003, 19.002], [2.098, 9.245, 14.781], [5.4, 7.02, 16.306], [6.03, 1.286, 16.204], [3.654, 8.78, 17.271], [9.396, 4.042, 16.516], [0.07, 5.446, 20.999], [8.707, 1.433, 16.781], [4.47, 3.272, 15.07], [1.808, 7.049, 16.612], [6.68, 4.042, 16.861], [5.348, 2.823, 16.645], [10.495, 9.19, 12.145], [2.284, 0.612, 16.472]]}, "structure_after_r2SCAN": {"cell_angstrom": [10.5, 10.5, 30.0], "elements": "Si O Si Si Si O O Si O O Si O O O O O Si O Si O O O O Si O Si Si O O O O Si O O O Si Si Si O O O Si Si Si Si O Si O O O O O O Si O O Si O O O O O O O O O Si O O Si O O Hf Hf O O O O Hf O Hf O O O O O O O Hf O O O O Hf Hf O O O Hf Hf O O Hf Hf O O O Hf O O O O O O O Hf Hf O Hf O O O O O O O O Hf O Hf O Hf Hf O O Hf O Hf O Hf O Hf Hf O O W O Ba Ba O O O Ba O O O O Ba O Ba O W O Ba", "tags": "00010100000110000111010101100011010000111011011010101100001101001110101121222121112211121121222212212221221122112221221111221112121121122122111111111111111111111111", "positions_angstrom": [[4.517, 4.554, 6.218], [3.075, 4.313, 6.912], [4.161, 9.939, 6.236], [7.317, 9.493, 12.399], [8.043, 7.101, 6.301], [4.249, 0.44, 10.292], [4.951, 3.144, 5.562], [3.866, 0.668, 8.716], [1.1, 3.578, 8.578], [8.564, 9.489, 8.667], [5.426, 1.963, 6.579], [6.952, 0.965, 9.744], [10.21, 3.875, 13.202], [9.339, 2.092, 8.307], [1.422, 2.11, 6.471], [8.844, 5.83, 5.705], [1.598, 0.598, 7.052], [5.808, 10.104, 12.431], [3.436, 3.566, 13.732], [7.638, 9.122, 10.882], [9.036, 8.365, 6.363], [2.017, 7.472, 12.955], [6.899, 2.22, 7.144], [7.565, 6.466, 12.802], [2.257, 0.732, 8.53], [5.013, 6.74, 10.979], [8.079, 10.383, 9.906], [7.51, 6.721, 7.799], [4.508, 1.939, 7.933], [8.569, 0.456, 6.41], [3.229, 9.745, 12.431], [9.894, 0.185, 12.043], [5.689, 4.797, 7.325], [3.586, 6.061, 11.268], [2.621, 10.382, 6.016], [6.006, 6.187, 8.098], [9.541, 4.578, 6.42], [8.461, 1.982, 6.925], [4.826, 8.329, 10.789], [5.63, 6.008, 9.644], [9.44, 0.53, 10.541], [9.264, 9.726, 7.2], [2.349, 6.04, 12.353], [2.823, 8.725, 13.68], [1.624, 3.633, 7.025], [2.072, 2.677, 14.043], [0.46, 2.48, 13.73], [5.227, 0.574, 5.764], [7.601, 8.065, 13.232], [0.638, 4.596, 6.161], [2.823, 5.067, 13.556], [5.017, 7.252, 7.377], [0.262, 1.478, 12.488], [4.507, 9.786, 11.479], [9.304, 4.631, 8.054], [4.519, 5.859, 5.227], [5.155, 7.275, 5.75], [0.322, 10.137, 7.244], [8.344, 10.654, 12.934], [4.341, 3.054, 12.555], [6.736, 7.377, 5.366], [6.148, 6.259, 12.057], [4.384, 8.617, 5.329], [4.37, 9.854, 7.875], [8.825, 5.811, 11.995], [9.741, 3.796, 10.512], [10.088, 4.748, 11.824], [8.979, 3.137, 5.903], [4.107, 8.095, 14.394], [10.008, 3.449, 8.939], [1.014, 5.469, 11.592], [10.098, 6.624, 14.92], [3.26, 3.461, 23.23], [1.386, 7.165, 20.579], [8.504, 2.05, 22.744], [3.262, 2.089, 24.704], [1.513, 4.579, 22.927], [-0.218, 0.791, 20.496], [-0.238, 3.464, 23.225], [6.784, 3.298, 21.052], [5.181, 1.994, 20.555], [1.365, 8.558, 19.096], [5.009, 2.05, 22.744], [3.258, 7.349, 24.675], [8.014, 7.177, 16.551], [-0.306, 8.492, 21.053], [6.804, 0.736, 21.049], [1.516, 9.836, 22.916], [4.922, 6.902, 20.608], [3.35, 2.912, 20.942], [6.761, 4.909, 24.748], [1.144, 5.905, 18.827], [3.257, 4.907, 24.75], [-0.236, 8.719, 23.196], [5.009, 6.057, 24.314], [8.509, 4.576, 22.933], [8.406, 8.528, 19.128], [3.267, 10.145, 24.734], [8.514, 0.794, 24.322], [10.077, 9.751, 19.165], [5.009, 4.577, 22.938], [-0.237, 4.909, 24.742], [6.764, 8.716, 23.2], [2.952, 4.793, 18.776], [-0.24, 7.349, 24.668], [5.006, 7.304, 22.722], [5.209, 8.247, 19.113], [8.485, 7.129, 20.616], [5.018, 9.834, 22.919], [1.513, 7.309, 22.718], [4.893, 10.812, 19.496], [3.56, 3.03, 17.675], [6.758, 2.091, 24.705], [-0.235, 10.146, 24.734], [-0.237, 2.09, 24.695], [8.517, 1.845, 20.604], [3.265, 8.716, 23.197], [6.758, 7.349, 24.676], [6.849, 4.55, 19.328], [3.266, 8.435, 21.016], [7.519, 5.588, 14.209], [1.287, 3.361, 19.019], [8.505, 7.305, 22.718], [6.768, 10.146, 24.739], [6.755, 5.976, 20.842], [3.053, 5.94, 20.565], [2.208, 0.659, 19.379], [1.512, 6.057, 24.306], [3.322, 5.745, 17.165], [6.758, 3.463, 23.231], [-0.282, 3.265, 21.091], [6.697, 9.754, 19.658], [8.51, 6.057, 24.308], [-0.12, 10.246, 17.307], [6.791, 8.474, 21.15], [5.016, 0.795, 24.323], [1.517, 2.052, 22.742], [-0.345, 4.602, 19.445], [8.513, 9.834, 22.916], [1.516, 0.795, 24.32], [5.794, 2.804, 18.78], [1.475, 2.055, 20.537], [3.32, 9.507, 19.169], [4.984, 5.332, 19.202], [8.591, 3.214, 19.09], [8.715, 5.849, 15.658], [-0.154, 1.852, 15.06], [5.854, 2.941, 10.663], [9.79, 9.328, 14.826], [8.497, 5.765, 19.041], [8.222, 0.51, 18.998], [1.826, 9.431, 14.736], [5.219, 7.355, 16.432], [5.852, 1.668, 16.35], [3.377, 9.228, 17.284], [9.392, 4.563, 16.679], [-0.284, 5.949, 20.939], [8.554, 1.946, 16.809], [4.324, 3.591, 15.163], [1.633, 7.428, 16.59], [6.485, 4.459, 16.974], [5.15, 3.199, 16.8], [10.482, 9.305, 12.45], [2.115, 0.943, 16.398]]}, "run_times": ["melt and quench of 2 cells with the learned potential PET-MAD, 64 runs (164 atoms): 1,806 to 5,911 s each on 4 vCPUs (AMD EPYC, Intel Xeon).", "r²SCAN relaxation, 127 runs (164 atoms): 127 to 850 s each on 16 vCPUs (AMD EPYC, Intel Xeon).", "HSE06 single point, 4 runs (164 atoms): 457 to 719 s each on 16 vCPUs (AMD EPYC)."]}